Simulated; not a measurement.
{"formula": "KNa(O2)2", "space_group": "P2/c", "property": "orbital make-up of the electronic states", "method": {"name": "r²SCAN, with Löwdin's projections of the states", "program": "our DFT code", "known_error": "In our tests on 61 crystals, our DFT code and VASP agreed within 0.05 eV on a centre and 1 point on a share nine times in ten, but another choice of orbitals often changes a share by 10 to 60% of itself, and typically moves a centre by 0.1 eV, or by 0.3 for an early metal's d and 0.7 for a metal's p."}, "notes": ["Our DFT code projects the states on free atoms' orbitals, made orthogonal by Löwdin's method, and our own script averages over energy, so counts and shares are approximate.", "A shell's centre is the mean energy of the middle 80% of its filled states, over all its element's atoms, and its marks are the means around their 10% and 90% points. Its count includes its share of the bonds, so a formally empty shell has one too.", "What a shell has below the lowest energy that is counted, as in the 2s bands of N, O and F, is left out, so its count can be short.", "Energies are from the valence-band top, and states are counted down to −12 eV, or −17 for K 3p. A shell may have gaps between its marks, so its centre is a mean and needn't be a level. Weight in a distant band can pull a mark far out, and the centre too.", "The shares of the highest filled and the lowest empty state are means over any states that are degenerate with them. Those within 0.3 eV can differ, since a flatter band nearby can outweigh that state.", "The rest of the states lies in shells that aren't named, such as most elements' outer s, or in no orbital, as between the atoms. Most metals' empty p shells aren't projected on, so their neighbours' counts and shares take in part of that weight.", "The remaining notes are on the crystal's structure and ground state.", "Where the moments lie on non-metals, the gap in r²SCAN can be far narrower than a hybrid functional's.", "r²SCAN can choose the wrong magnetic order, or give one to a crystal that really has none."], "caution": "The crystal's structure or ground state is in some doubt; see the notes after the results.", "values": {"filled_shells": {"K 3p": {"electrons_per_atom": 6.0, "centre_eV": -12.97, "lower_mark_eV": -13.1, "upper_mark_eV": -12.8}, "O 2p": {"electrons_per_atom": 4.2, "centre_eV": -4.38, "lower_mark_eV": -6.9, "upper_mark_eV": -0.3}}, "shares_within_0.3_eV_of_the_valence_band_top_percent": {"O 2p": 97, "the rest": 3}, "shares_within_0.3_eV_of_the_conduction_band_bottom_percent": {"O 2p": 96, "the rest": 4}, "shares_of_the_highest_filled_state_percent": {"O 2p": 98, "the rest": 2}, "shares_of_the_lowest_empty_state_percent": {"O 2p": 96, "the rest": 4}}, "structure": {"cell": {"a": 7.001, "b": 3.937, "c": 7.51, "beta": 116.81}, "sites": [["K", "2e", 0, 0.1611, 0.25], ["Na", "2f", 0.5, 0.6515, 0.25], ["O", "4g", 0.2712, 0.1652, 0.0868], ["O", "4g", 0.2875, 0.3397, 0.942]], "relaxed_in": "r²SCAN", "starting_structure": "a calculated one from the Alexandria database"}, "ground_state": {"method": "r²SCAN", "program": "our DFT code", "energy_above_hull_meV_per_atom": 20, "magnetic_order": "antiferromagnetic", "kind_of_order_is_decided_in_this_method": false}, "notes_on_the_results": {"notes": ["The highest energy at which K 3p holds most of the states is −12.75 eV, and the next band begins 5.35 eV above that.", "The remaining notes are on the crystal's structure and ground state.", "The crystal's relaxation began in space group C2/m with 6 atoms in the primitive cell, and didn't keep that symmetry.", "The magnetic order is undecided, since the orders that were compared may have ended in different structures or states."]}, "run_times": {"this_property": ["Our DFT code, r²SCAN single point with density of states (24 atoms, 100 k-points, 567-point k-mesh for the density of states, spin-polarised): 2.3 min on 16 vCPUs (Intel Xeon)."]}}